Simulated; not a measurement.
{"formula": "Ga3BN4", "space_group": "Cm", "property": "quasiparticle band gap", "method": {"name": "G₀W₀ from r²SCAN, without phonons or spin–orbit coupling, but for the values that name the coupling", "program": "dft", "known_error": "In our tests on 44 semiconductors without heavy atoms, none an oxide, G₀W₀ from r²SCAN missed the measured band gap by 0.15 eV on average, and was more often too wide."}, "notes": ["For the gap with spin–orbit coupling, each band edge is moved as the coupling moves it in r²SCAN.", "Excitons absorb light below this gap: by some tens of meV in a covalent semiconductor, by up to several tenths of an eV in an oxide, and by 1 to 4 eV where molecular ions or separate groups, such as NO₂⁻ or VO₄³⁻, hold them.", "The DFT code gives the quasiparticle levels, and our own scripts extrapolate them in plane waves and k-points and interpolate them onto a denser mesh of k-points."], "caution": "The crystal's structure or ground state is in some doubt; see the notes after the results.", "structure": {"cell": {"a": 11.122, "b": 3.045, "c": 5.264, "beta": 117}, "sites": [["Ga", "2a", 0, 0, 0], ["Ga", "2a", 0.2404, 0, 0.5795], ["Ga", "2a", 0.4822, 0, 0.4809], ["B", "2a", 0.7351, 0, 0.0501], ["N", "2a", 0.0517, 0, 0.3894], ["N", "2a", 0.2871, 0, 0.256], ["N", "2a", 0.5748, 0, 0.8993], ["N", "2a", 0.8011, 0, 0.8373]], "relaxed_in": "r²SCAN", "starting_structure": "an ordered model of a disordered alloy, made by putting other elements into a structure from the Materials Project or the Crystallography Open Database and relaxing it with the learned potential PET-OMat"}, "values": {"band_gap_eV": 3.95, "gap_type": "direct", "valence_top_at": "Γ", "conduction_bottom_at": "Γ", "least_direct_gap_eV": 3.95, "numerical_error_eV": 0.06, "quasiparticle_weight_at_valence_top": 0.8, "quasiparticle_weight_at_conduction_bottom": 0.82, "gap_between_the_same_states_in_r²SCAN_eV": 2.77, "gap_between_the_same_states_with_bare_exchange_eV": 10.7, "band_gap_with_spin_orbit_eV": 3.95, "least_direct_gap_with_spin_orbit_eV": 3.95}, "ground_state": {"method": "r²SCAN", "program": "dft", "energy_above_hull_meV_per_atom": 271, "band_gap_eV": 2.77, "magnetic_order": "none"}, "notes_on_the_results": {"notes": ["On 72 k-points, with the screening and the empty bands cut off at 100 eV, G₀W₀'s gap is an unconverged 3.76 eV. Extrapolating the mesh, from 36 and 72 points, changes that by 0.00 eV. Extrapolating the basis, by runs with harder PAW files and cutoffs of up to 260 eV on a coarser mesh, and by a remainder that is fitted to higher cutoffs in small cells, changes it by +0.20 eV. The numerical error is about ±0.06 eV, mostly from the basis.", "Spin–orbit coupling changes r²SCAN's gap by under 0.02 eV.", "The remaining notes are on the crystal's structure and ground state.", "Another structure of this formula, one from the Materials Project in space group P-43m, lies 45 meV per atom below the crystal."]}, "run_times": {"this_property": ["G₀W₀@r²SCAN quasiparticle energies with their ground state, 6 runs (8 atoms): from 13 s (36 k-points, 211 bands, 100 eV screening cutoff) to 2.3 min (12 k-points, 799 bands, 260 eV screening cutoff) on 4 vCPUs, summing to 5.2 min.", "r²SCAN single point with band energies (8 atoms, 135 k-points, bands at 30 k-points): 9 s on 4 vCPUs (Intel Xeon Platinum 8175M).", "r²SCAN+SOC single point with band energies (8 atoms, 135 k-points, with a search for the band edges over many further k-points): 16 s on 4 vCPUs (AMD EPYC 9R45).", "Together these used 23 vCPU-minutes."]}}